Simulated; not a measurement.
{"formula": "BaP4Te2", "space_group": "Pnma", "property": "Seebeck coefficient against doping and temperature", "of": {"carriers": "holes"}, "method": {"name": "Boltzmann equation at a constant relaxation time, on HSE06's bands with spin–orbit coupling, as our own script fitted them to its levels and r²SCAN's", "program": "The DFT code and BoltzTraP2 26.3.1", "known_error": "In our only tests with gaps over 1 eV in r²SCAN, on three oxides and TiCoSb, whose gaps reach 2.2 eV, it fell short of all 14 measured coefficients, typically by a third. Our checks add no k-points between the lines that a note describes, so a value can occasionally be off by several times what they show, above all where many bands cross near an edge, as in a supercell."}, "notes": ["Each mass is that of one parabolic band with as many holes and the same conductivity or Seebeck coefficient.", "The values without an axis are for grains of all orientations side by side.", "While one sign of carrier conducts, the coefficient depends on how the relaxation time changes with energy, and not on its length. The second set of values has scattering in proportion to the density of states, which in doped crystals missed measurements by more, nearly always falling short, and sometimes had the wrong sign.", "The highest power factor is sought among the dopings of 10¹⁷ to 10²¹ per cm³ that give the coefficient the carriers' own sign, and leave the Fermi level within 0.5 eV of the gap.", "Doping only moves the Fermi level in the static crystal's bands, which is crude at 10²¹ per cm³. Phonon drag and polarons are left out, and whether the crystal can be so doped or so heated isn't calculated.", "The remaining notes are on the crystal's structure and ground state.", "The gap in r²SCAN+rVV10 is typically 20 to 30% too narrow, by our tests."], "values": {"net_doping_per_cm3": [1e+18, 1e+19, 1e+20, 1e+21], "seebeck_coefficient_microvolt_per_K": {"300 K": [583, 385, 193, 40], "600 K": [656, 458, 261, 77], "900 K": [695, 497, 299, 107]}, "seebeck_coefficient_with_scattering_by_density_of_states_microvolt_per_K": {"300 K": [543, 345, 151, 6], "600 K": [615, 416, 220, 38], "900 K": [658, 460, 262, 73]}, "seebeck_coefficient_by_axis_microvolt_per_K": {"a": {"300 K": [586, 388, 196, 37], "600 K": [658, 460, 263, 78], "900 K": [697, 499, 301, 109]}, "b": {"300 K": [657, 458, 261, 84], "600 K": [716, 518, 319, 116], "900 K": [740, 542, 343, 140]}, "c": {"300 K": [567, 369, 174, 11], "600 K": [630, 432, 234, 44], "900 K": [667, 469, 270, 74]}}, "conductivity_over_relaxation_time_1e18_per_ohm_m_s": {"300 K": [0.032, 0.32, 3.0, 18], "600 K": [0.022, 0.22, 2.1, 14], "900 K": [0.016, 0.16, 1.5, 11]}, "conductivity_over_relaxation_time_by_axis_1e18_per_ohm_m_s": {"a": {"300 K": [0.043, 0.43, 4.1, 25], "600 K": [0.031, 0.3, 2.9, 20], "900 K": [0.022, 0.22, 2.1, 16]}, "b": {"300 K": [0.0084, 0.085, 0.93, 12], "600 K": [0.01, 0.1, 1.0, 10], "900 K": [0.0093, 0.093, 0.93, 8.5]}, "c": {"300 K": [0.045, 0.45, 4.1, 16], "600 K": [0.026, 0.26, 2.4, 13], "900 K": [0.017, 0.17, 1.6, 9.6]}}, "undoped_seebeck_coefficient_microvolt_per_K": {"900 K": -209}, "undoped_seebeck_coefficient_with_scattering_by_density_of_states_microvolt_per_K": {"900 K": -732}, "undoped_seebeck_coefficient_by_axis_microvolt_per_K": {"a": {"900 K": 198}, "b": {"900 K": -563}, "c": {"900 K": -244}}, "undoped_conductivity_over_relaxation_time_1e18_per_ohm_m_s": {"900 K": 0.00028}, "undoped_conductivity_over_relaxation_time_by_axis_1e18_per_ohm_m_s": {"a": {"900 K": 0.00026}, "b": {"900 K": 0.00027}, "c": {"900 K": 0.0003}}, "undoped_carriers_of_each_sign_per_cm3": {"900 K": 6800000000000000.0}, "fermi_level_below_the_valence_band_top_eV": {"300 K": [-0.12, -0.06, 0.01, 0.13], "600 K": [-0.3, -0.18, -0.05, 0.11], "900 K": [-0.49, -0.32, -0.13, 0.08]}, "conductivity_mass_in_electron_masses": {"300 K": [0.87, 0.87, 0.93, 1.6], "600 K": [1.3, 1.3, 1.3, 2.0], "900 K": [1.8, 1.8, 1.8, 2.5]}, "seebeck_mass_in_electron_masses": {"300 K": [2.0, 2.0, 1.9, 1.3], "600 K": [1.8, 1.8, 1.7, 1.3], "900 K": [1.6, 1.6, 1.6, 1.3]}, "highest_power_factor_over_relaxation_time_1e10_W_per_m_K2_s": {"300 K": 11, "600 K": 17, "900 K": 18}, "doping_at_that_power_factor_per_cm3": {"300 K": 1e+20, "600 K": 2e+20, "900 K": 4e+20}, "seebeck_coefficient_at_that_power_factor_microvolt_per_K": {"300 K": 172, "600 K": 187, "900 K": 192}, "gap_of_these_bands_eV": 1.64}, "structure": {"cell": {"a": 16.564, "b": 6.498, "c": 7.095}, "sites": [["Ba", "4c", 0.1621, 0.25, 0.1003], ["P", "4c", 0.0967, 0.25, 0.6659], ["P", "4c", 0.3785, 0.25, 0.1206], ["P", "8d", 0.0651, 0.0063, 0.4619], ["Te", "4c", 0.2473, 0.25, 0.5952], ["Te", "4c", 0.4373, 0.25, 0.4404]], "relaxed_in": "r²SCAN+rVV10", "starting_structure": "a measured one from the Crystallography Open Database"}, "ground_state": {"method": "r²SCAN+rVV10", "program": "dft", "energy_above_hull_meV_per_atom": 0, "magnetic_order": "none"}, "notes_on_the_results": {"notes": ["The bands are r²SCAN's, corrected by a fit to HSE06's own levels at 34 k-points. Near the edges the fit misses a point that is left out of it by about 4 meV, on average.", "The bands have a gap of 1.64 eV, against a gap of 1.28 eV in r²SCAN with spin–orbit coupling.", "The sums count the calculated bands' states within 1.2 eV of the band edges, with BoltzTraP2's limit on the Fermi function's argument (fd._FD_XMAX) set to 60. For the second set, our script finds the mean squared velocity at each energy in bins of 0.005 meV, on up to eight randomly shifted k-meshes.", "BoltzTraP2 interpolated the bands from 567 k-points that symmetry leaves distinct, and misses further points near the edges by about 1 meV. The crystal's lattice planes lie up to 16.6 Å apart, so each k-point near a band edge was put on a line of 16 across the zone, at right angles to those planes. As a check, the sums were repeated with lines of half as many, and with a Fourier series that is smoother from one line to the next, each time with other random shifts. That changes the given tables of Seebeck coefficients and conductivities by 4% or less, with a coefficient's size taken as at least 86 μV/K and at most 500.", "The undoped values hang on the gap, and the coefficient above all on the assumption that electrons and holes have the same relaxation time. At 900 K they hold only for a perfect crystal, since a real one's defects can outnumber so few carriers. At 300 and 600 K so few carriers cross the gap that they aren't given."]}, "run_times": {"this_property": ["r²SCAN single point (28 atoms, 18 k-points): 19 s on 4 vCPUs (AMD EPYC).", "r²SCAN single point (28 atoms, 60 k-points): 16 s on 16 vCPUs (AMD EPYC).", "r²SCAN single point with band energies, 3 runs (28 atoms, 18 k-points): from 12 s (bands at 11 k-points) to 20 s (bands at 37 k-points) on 16 vCPUs, summing to 47 s.", "r²SCAN+SOC single point with band energies, 7 runs (28 atoms, 18 k-points): from 27 s (bands at 5 k-points) to 1.8 min (bands at 42 k-points) on 16 vCPUs (AMD EPYC), summing to 8.0 min.", "Gaussian-process model of a hybrid's correction to the bands, 3 runs: 1 to 2 s each on 4 vCPUs (AMD EPYC), summing to 5 s.", "HSE06+SOC single point with band energies, 5 runs (28 atoms, 9 k-points, bands at 6 k-points, light settings): 2.4 to 3.0 min each on 32 vCPUs (AMD EPYC), summing to 14 min.", "r²SCAN+SOC single point with band energies, 7 runs (28 atoms, 18 k-points): from 1.7 min (bands at 58 k-points) to 6.9 min (bands at 57 k-points) on 16 vCPUs (Intel Xeon), summing to 33 min.", "BoltzTraP2, band interpolation and Boltzmann transport, 3 runs (28 atoms, 20 bands): from 11 s (296 irreducible k-points) to 24 s (567 irreducible k-points) on 4 vCPUs (AMD EPYC), summing to 53 s.", "Together these used 19 vCPU-hours."]}}